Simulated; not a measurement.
{"material": "amorphous Hf₇₈Zr₁₇Al₅ oxynitride with 37% N", "family": "amorphous high-κ oxides", "design": {"base": "Hf", "second": "Al", "second_percent": 5, "third": "Zr", "third_percent": 17, "fourth": null, "fourth_percent": 0, "nitrogen": 37}, "nominal_atomic_percent": {"Al": 1.88, "Hf": 29.25, "N": 23.12, "O": 39.38, "Zr": 6.38}, "method": "One cell of this glass, which learned potentials quenched from the melt and DFT then relaxed. One cell's values scatter about the glass's. Springs kept the hot anions from pairing. So fast a quench leaves more disorder than a real glass has, and the composition may really crystallise or unmix. VASP then calculated the cells in r²SCAN+rVV10 at one k-point, without spin. A cell counts as relaxed if no force is over 0.15 eV/Å. A learned potential proposes how the ions follow a strain or a field, and directions in which it slides are pinned. That can leave one cell's modulus a fifth too high. The moduli are Voigt's averages, an upper bound. Neighbours are counted within 1.32 times the cation's usual distance to its three nearest anions, and their means are over the cations. The mean bond length averages each kind of bond's median. The formation energy is from the elements' crystals and molecules, whose runs had their own cutoff and k-meshes, with no correction. The electrons' responses are plain r²SCAN's. The spectrum is of independent electrons on a finer mesh, with the empty bands raised by HSE06's shift. Tauc's line is fitted where α is 30,000 to 200,000 per cm, and no gap is given where it ends well below the cells' lowest transitions. The index is at 633 nm, from ε∞ in a finite field, with that spectrum's dispersion.", "check_against_measurements": {"summary": "Against measurements on dense films and bulk glasses of oxides and oxynitrides, this method's mean error, and its root-mean-square error in a change, were: density 1% low and 5% (45 cases); Young's modulus 18% low and 21% (29 cases); index 1% high and 3% (34 cases); dielectric constant κ 3% low and 37% (76 cases); Tauc gap 13% low and 23% (31 cases, and 1 with no value). Over amorphous materials of all sorts, they were 1% high and 2% for 50 bond lengths, and 1% high and 13% for 53 coordination numbers. No formation energy or thermal conductivity was compared.", "properties": {"density": {"bar": "met", "least_change_taken_as_resolved": "12%"}, "Young's modulus": {"bar": "missed, with an error in a change of 21% (23% among films), against a bar of 11% and 64% for predicting no change", "least_change_taken_as_resolved": "26%"}, "refractive index": {"bar": "missed, with an error in a change of 4.1% among films, against a bar of 3.5% and 19% for predicting no change", "least_change_taken_as_resolved": "7%"}, "dielectric constant κ": {"bar": "missed, with an error in a change of 37% (45% among films), against a bar of 15% and 90% for predicting no change", "least_change_taken_as_resolved": "57%"}, "Tauc gap": {"bar": "missed, with an error in a change of 23%, against a bar of 9% and 39% for predicting no change", "least_change_taken_as_resolved": "26%"}, "mean bond length": {"bar": "missed, with an error in a change of 2.7% among films, against a bar of 2% and 22% for predicting no change", "least_change_taken_as_resolved": "4%"}, "mean coordination number": {"bar": "missed, with an error in a change of 13% (15% among films), against a bar of 10% and 69% for predicting no change", "least_change_taken_as_resolved": "17%"}}}, "atoms_in_the_cell": {"Al": 2, "Hf": 28, "N": 22, "O": 38, "Zr": 6}, "density_g_per_cm3": 9.249, "youngs_modulus_gpa": 163.328, "mean_coordination": 6.139, "mean_bond_length_angstrom": 2.127, "formation_energy_ev_per_atom": -2.923, "static_dielectric_constant": 35.48, "refractive_index": 2.441, "tauc_gap_ev": 3.434, "bulk_modulus_gpa": 174.285, "shear_modulus_gpa": 60.77, "electronic_dielectric_constant": 5.619, "hse06_gap_between_levels_at_gamma_ev": 3.309, "failures": [], "structure_from_the_learned_potential": {"cubic_cell_side_angstrom": 10.553, "positions_angstrom": {"Al": [[9.99, 4.148, 1.673], [0.077, 10.135, 2.815]], "Hf": [[4.606, 3.993, 4.745], [7.454, 6.004, 2.799], [4.608, 8.413, 7.577], [10.349, 5.258, 8.706], [2.106, 2.282, 3.119], [2.044, 5.742, 3.344], [1.907, 2.571, 6.504], [9.891, 7.773, 4.919], [7.531, 3.313, 0.129], [2.728, 6.109, 9.868], [7.401, 6.638, 6.451], [2.16, 6.282, 6.543], [3.943, 0.239, 10.012], [6.811, 0.33, 8.523], [4.858, 1.058, 5.692], [4.586, 2.89, 8.459], [5.137, 1.015, 2.38], [9.944, 0.927, 8.73], [2.561, 9.493, 4.579], [3.493, 8.009, 1.462], [9.427, 0.468, 5.682], [10.315, 7.564, 1.134], [6.639, 9.344, 4.162], [5.738, 5.811, 9.347], [1.962, 2.725, 10.453], [7.357, 3.545, 6.771], [4.699, 7.115, 4.309], [9.029, 8.514, 8.592]], "N": [[2.762, 0.589, 5.929], [8.838, 4.334, 3.18], [2.868, 1.754, 8.815], [0.33, 1.305, 7.041], [0.707, 6.187, 5.029], [2.88, 7.689, 3.4], [8.5, 10.368, 7.453], [5.895, 7.909, 5.79], [3.463, 5.641, 5.13], [8.286, 6.542, 4.579], [2.853, 8.321, 6.345], [8.156, 1.561, 9.666], [3.447, 2.069, 1.219], [1.108, 3.203, 4.679], [4.813, 7.214, 0.039], [8.985, 4.78, 7.082], [6.481, 0.842, 4.222], [5.954, 7.885, 2.761], [6.223, 2.687, 1.831], [4.007, 2.993, 6.459], [4.074, 4.357, 9.868], [4.366, 9.867, 1.262]], "O": [[1.669, 0.225, 3.141], [3.114, 9.4, 8.766], [4.096, 1.969, 3.911], [3.104, 5.795, 1.429], [6.469, 5.112, 0.674], [6.106, 5.131, 6.668], [8.837, 2.402, 1.536], [0.08, 8.391, 3.116], [7.013, 7.224, 8.479], [5.369, 10.205, 7.034], [6.559, 3.433, 4.858], [8.264, 7.335, 1.477], [9.27, 4.4, 10.512], [1.304, 4.604, 9.959], [3.27, 4.063, 3.097], [1.216, 4.387, 7.246], [6.651, 3.917, 8.864], [0.938, 3.195, 1.777], [5.552, 9.499, 9.393], [8.496, 9.336, 4.847], [0.42, 1.502, 10.32], [3.999, 6.45, 8.151], [0.48, 9.562, 5.549], [8.791, 2.46, 5.475], [7.963, 9.467, 10.077], [1.775, 7.757, 0.428], [6.996, 10.318, 1.869], [0.17, 9.596, 8.781], [4.509, 9.806, 4.277], [9.452, 0.749, 3.425], [9.744, 6.999, 9.761], [9.285, 7.552, 6.901], [1.326, 6.642, 8.403], [0.31, 5.818, 2.005], [10.166, 9.749, 1.144], [5.532, 5.374, 3.352], [5.462, 1.509, 9.707], [6.254, 1.897, 7.244]], "Zr": [[8.636, 0.479, 0.915], [6.355, 8.561, 0.736], [4.595, 4.135, 1.39], [9.947, 4.453, 5.097], [7.83, 2.386, 3.474], [1.777, 10.034, 7.368]]}}, "structure_relaxed_by_dft": {"cubic_cell_side_angstrom": 10.536, "positions_angstrom": {"Al": [[9.971, 4.163, 1.699], [0.09, 10.09, 2.814]], "Hf": [[4.555, 3.946, 4.679], [7.409, 6.013, 2.771], [4.702, 8.385, 7.717], [10.317, 5.258, 8.707], [2.083, 2.251, 3.108], [2.032, 5.763, 3.292], [1.926, 2.504, 6.548], [9.869, 7.752, 4.883], [7.527, 3.306, 0.16], [2.737, 6.132, 9.81], [7.375, 6.674, 6.427], [2.179, 6.263, 6.527], [3.92, 0.276, 10.015], [6.811, 0.366, 8.529], [4.861, 1.036, 5.703], [4.592, 2.89, 8.433], [5.109, 0.991, 2.402], [9.95, 0.878, 8.752], [2.569, 9.481, 4.558], [3.525, 7.997, 1.431], [9.433, 0.478, 5.669], [10.306, 7.566, 1.092], [6.652, 9.328, 4.12], [5.74, 5.746, 9.226], [1.934, 2.737, 10.452], [7.342, 3.56, 6.804], [4.678, 7.106, 4.315], [8.977, 8.502, 8.556]], "N": [[2.763, 0.552, 5.935], [8.868, 4.362, 3.234], [2.854, 1.788, 8.789], [0.344, 1.238, 7.05], [0.705, 6.156, 4.989], [2.872, 7.678, 3.369], [8.494, 10.349, 7.453], [5.869, 7.93, 5.783], [3.457, 5.605, 5.086], [8.174, 6.649, 4.526], [2.854, 8.289, 6.325], [8.158, 1.551, 9.698], [3.448, 2.047, 1.207], [1.116, 3.098, 4.704], [4.789, 7.241, 10.419], [8.97, 4.798, 7.086], [6.494, 0.862, 4.26], [5.9, 7.829, 2.706], [6.204, 2.715, 1.898], [4.019, 2.97, 6.433], [4.096, 4.381, 9.826], [4.368, 9.86, 1.248]], "O": [[1.687, 0.198, 3.097], [3.135, 9.369, 8.784], [4.053, 1.941, 3.916], [3.152, 5.811, 1.399], [6.452, 5.119, 0.632], [6.093, 5.193, 6.899], [8.8, 2.417, 1.574], [0.072, 8.344, 3.08], [6.916, 7.359, 8.423], [5.33, 10.184, 7.06], [6.547, 3.545, 4.911], [8.236, 7.331, 1.442], [9.271, 4.39, 10.517], [1.323, 4.605, 9.92], [3.217, 4.042, 3.047], [1.154, 4.358, 7.19], [6.678, 3.856, 8.877], [0.931, 3.207, 1.776], [5.561, 9.542, 9.411], [8.491, 9.35, 4.856], [0.427, 1.474, 10.348], [3.945, 6.407, 8.069], [0.488, 9.533, 5.474], [8.765, 2.459, 5.505], [7.983, 9.469, 10.086], [1.771, 7.74, 0.423], [6.97, 10.272, 1.918], [0.18, 9.527, 8.766], [4.533, 9.808, 4.215], [9.448, 0.736, 3.391], [9.692, 6.98, 9.725], [9.257, 7.54, 6.862], [1.306, 6.635, 8.374], [0.318, 5.822, 1.97], [10.162, 9.726, 1.136], [5.488, 5.346, 3.313], [5.448, 1.537, 9.712], [6.249, 1.893, 7.24]], "Zr": [[8.628, 0.473, 0.966], [6.368, 8.519, 0.702], [4.588, 4.141, 1.384], [10.03, 4.382, 5.164], [7.806, 2.43, 3.506], [1.793, 9.903, 7.359]]}}, "run_times": ["melt and quench on the learned potential PET-MAD-S 1.6 (with VASP's single points, to correct its pressure), 6 runs (96 to 101 atoms): 5,784 to 6,313 s each on 4 vCPUs (AMD EPYC).", "r²SCAN+rVV10 relaxation in VASP, 6 runs (96 to 101 atoms): 322 to 979 s each on 16 vCPUs (AMD EPYC, Intel Xeon).", "r²SCAN response to a field in VASP, 4 runs (96 to 101 atoms): 1,564 to 2,293 s each on 16 vCPUs (AMD EPYC).", "r²SCAN+rVV10 force constants in VASP, 4 runs (96 to 101 atoms): 599 to 1,099 s each on 16 vCPUs (AMD EPYC).", "r²SCAN+rVV10 elastic constants in VASP, 6 runs (96 to 101 atoms): 812 to 1,261 s each on 16 vCPUs (AMD EPYC, Intel Xeon).", "HSE06 levels in VASP, 4 runs (96 to 101 atoms): 197 to 337 s each on 16 vCPUs (AMD EPYC, Intel Xeon).", "r²SCAN optical spectrum in VASP, 4 runs (96 to 101 atoms): 424 to 893 s each on 16 vCPUs (AMD EPYC, Intel Xeon)."]}